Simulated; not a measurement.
{"series": "B as an interstitial at the grain boundaries of Al3Sc (L12)", "what_changes": "the boundary", "about": "These values are gathered from the members' own records, and the series may have further members that aren't given here. A pair of members is compared in the methods that have both. The methods disagree on it if two put it in opposite orders, each by more than any stated margin, and it's otherwise too close to tell if one is within that margin. Signs are counted likewise. A percentage is null where the mean size is within the margin. Agreement between methods doesn't show that they're right.", "quantities": [{"quantity": "segregation energy, in eV: the guest's lowest form at the boundary less its lowest in the bulk, so negative where it's bound", "methods_and_checks": ["r²SCAN relaxations, from a learned potential's search, with the other methods as single points on those structures, scaled to their own lattices. They're at 0 K, with one guest in a small periodic cell. A guest is kept to its named sort of site, in the bulk too, though it may prefer another. In our tests on 6 cases in conducting compounds, twice the area moved the lowest segregation energy by 0.03 eV on average (3% of the mean size, and at most 0.05 eV), and the change in the work of separation by 0.02 eV on average (2% of the mean size, and at most 0.03 eV). Harder searches on other potentials found a form over 0.05 eV lower, in the bulk or at the boundary, in 1 of 20 random cases, and on the faces in 1 of 20. The wider cells were of NiAl, RuAl and TiN, the searches were in those, ZrN and TaN, and neither had a silicide or an antisite. An added guest in a conducting compound has many forms. Too few measurements could be compared to pass or fail our segregation energies in conducting compounds. Against the only one, a loosely measured free energy in NiAl, r²SCAN bound the guest too strongly, by 438% of the measured size."], "members": [{"member": "Σ11 (113)[1-10] symmetric tilt boundary", "r²SCAN": -1.52, "PBEsol": -1.48, "RPBE": -1.29}, {"member": "Σ5 (210)[001] symmetric tilt boundary", "r²SCAN": -0.89, "PBEsol": -0.97, "RPBE": -0.71}, {"member": "Σ3 (112)[1-10] symmetric tilt boundary", "r²SCAN": -1.2, "PBEsol": -1.16, "RPBE": -1.0}, {"member": "Σ5 (310)[001] symmetric tilt boundary", "r²SCAN": -1.05, "PBEsol": -1.01, "RPBE": -0.92}], "agreement": {"margin": 0.05, "all methods": {"on_each_member's_sign": {"agree": 4, "disagree": 0}, "on_each_pair's_order": {"agree": 5, "disagree": 0, "too_close_to_tell": 1}}, "PBEsol against r²SCAN": {"on_each_member's_sign": {"agree": 4, "disagree": 0}, "on_each_pair's_order": {"agree": 5, "disagree": 0, "too_close_to_tell": 1}, "mean_difference": 0.01, "mean_absolute_difference_as_percent_of_the_mean_size": 4.3, "mean_absolute_difference_in_changes_between_members_as_percent_of_their_mean_size": 17.6}, "RPBE against r²SCAN": {"on_each_member's_sign": {"agree": 4, "disagree": 0}, "on_each_pair's_order": {"agree": 6, "disagree": 0}, "mean_difference": 0.185, "mean_absolute_difference_as_percent_of_the_mean_size": 15.9, "mean_absolute_difference_in_changes_between_members_as_percent_of_their_mean_size": 15.7}}}, {"quantity": "change in the ideal work of separation, in eV for each guest, when the boundary is parted into two free faces, with the guest in its lowest form on or just under either face", "methods_and_checks": ["r²SCAN relaxations, from a learned potential's search, with the other methods as single points on those structures, scaled to their own lattices. They're at 0 K, with one guest in a small periodic cell. A guest is kept to its named sort of site, in the bulk too, though it may prefer another. In our tests on 6 cases in conducting compounds, twice the area moved the lowest segregation energy by 0.03 eV on average (3% of the mean size, and at most 0.05 eV), and the change in the work of separation by 0.02 eV on average (2% of the mean size, and at most 0.03 eV). Harder searches on other potentials found a form over 0.05 eV lower, in the bulk or at the boundary, in 1 of 20 random cases, and on the faces in 1 of 20. The wider cells were of NiAl, RuAl and TiN, the searches were in those, ZrN and TaN, and neither had a silicide or an antisite. An added guest in a conducting compound has many forms. Too few measurements could be compared to pass or fail our changes to cohesion in conducting compounds. r²SCAN had the right sign for 0 of 2 guests that mechanical tests find to strengthen NiAl's boundaries, or for 2 of 2 with the guest left where the cut finds it. No other compound was checked."], "members": [{"member": "Σ11 (113)[1-10] symmetric tilt boundary", "r²SCAN": 0.09, "PBEsol": 0.19, "RPBE": 0.13}, {"member": "Σ5 (210)[001] symmetric tilt boundary", "r²SCAN": -0.18, "PBEsol": 0.06, "RPBE": -0.18}, {"member": "Σ3 (112)[1-10] symmetric tilt boundary", "note": "In r²SCAN, on the faces, the cell without the guest is magnetic, which may be an artefact. ", "r²SCAN": -0.47, "PBEsol": -0.33, "RPBE": -0.45}, {"member": "Σ5 (310)[001] symmetric tilt boundary", "r²SCAN": -0.1, "PBEsol": 0.03, "RPBE": -0.04}], "agreement": {"margin": 0.05, "all methods": {"on_each_member's_sign": {"agree": 2, "disagree": 1, "too_close_to_tell": 1}, "on_each_pair's_order": {"agree": 5, "disagree": 0, "too_close_to_tell": 1}}, "PBEsol against r²SCAN": {"on_each_member's_sign": {"agree": 2, "disagree": 1, "too_close_to_tell": 1}, "on_each_pair's_order": {"agree": 5, "disagree": 0, "too_close_to_tell": 1}, "mean_difference": 0.152, "mean_absolute_difference_as_percent_of_the_mean_size": 72.6, "mean_absolute_difference_in_changes_between_members_as_percent_of_their_mean_size": 24.4}, "RPBE against r²SCAN": {"on_each_member's_sign": {"agree": 3, "disagree": 0, "too_close_to_tell": 1}, "on_each_pair's_order": {"agree": 6, "disagree": 0}, "mean_difference": 0.03, "mean_absolute_difference_as_percent_of_the_mean_size": 14.3, "mean_absolute_difference_in_changes_between_members_as_percent_of_their_mean_size": 11.4}}}]}